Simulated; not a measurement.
{"formula": "Rb4K2SbAs", "space_group": "P-6m2", "property": "band gap", "method": {"name": "HSE06, without phonons or spin–orbit coupling, but for the values that name the coupling", "program": "dft", "known_error": "In our tests on 27 semiconductors to which it gave under 1 eV, HSE06 missed the measured gap by 0.2 eV on average."}, "notes": ["The change that spin–orbit coupling makes to the gap is from HSE06 made self-consistent with it.", "In our tests on 16 gaps under 4 eV, HSE06 with the coupling was 0.2 eV narrower than measured on average, and it can be 1 eV narrower in an ionic crystal."], "values": {"band_gap_eV": 0.65, "gap_type": "indirect", "valence_top_at": "M", "conduction_bottom_at": "Γ", "least_direct_gap_eV": 0.74, "least_direct_gap_at": "Γ", "band_gap_with_spin_orbit_eV": 0.59, "gap_type_with_spin_orbit": "indirect, but nearly direct", "least_direct_gap_with_spin_orbit_eV": 0.61}, "structure": {"cell": {"a": 5.988, "c": 10.992}, "sites": [["Rb", "2g", 0, 0, 0.3387], ["Rb", "2h", "1/3", "2/3", 0.1724], ["K", "1e", "2/3", "1/3", 0], ["K", "1f", "2/3", "1/3", 0.5], ["Sb", "1a", 0, 0, 0], ["As", "1d", "1/3", "2/3", 0.5]], "relaxed_in": "r²SCAN+rVV10", "starting_structure": "a calculated one from the Open Quantum Materials Database"}, "ground_state": {"method": "r²SCAN+rVV10", "program": "dft", "energy_above_hull_meV_per_atom": 6, "band_gap_eV": 0.41, "band_gap_with_spin_orbit_eV": 0.38, "magnetic_order": "none"}, "run_times": {"this_property": ["HSE06 single point with band energies, 2 runs (8 atoms): 6 s (18 k-points, bands at 1 k-point) and 23 s (75 k-points, bands at 5 k-points) on 16 vCPUs (AMD EPYC).", "HSE06+SOC single point with band energies (8 atoms, 18 k-points, bands at 1 k-point): 40 s on 16 vCPUs (AMD EPYC).", "Together these used 18 vCPU-minutes."]}}